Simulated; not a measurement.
{"formula": "La6Ni6P17", "space_group": "I-43m", "property": "shifts of the vibrations at Γ with pressure", "method": {"name": "harmonic modes at Γ, from force constants by perturbation theory in r²SCAN, in cells with 2% less and more volume, with the shape and atoms relaxed", "program": "The DFT code, with our own scripts for the modes and their slopes", "known_error": "In our only test on a metal, Sb, the slope was nearly twice the measured one, while in 14 insulators without moments, half of 62 measured slopes, all under 10 cm⁻¹ per GPa, were met within 0.4."}, "notes": ["A Grüneisen parameter is −d ln ν/d ln V, and a slope is that times the frequency over the bulk modulus, both at zero pressure and 0 K.", "In our tests, two codes' Grüneisen parameters differed by up to 0.15 for lines above 170 cm⁻¹, and mostly by up to 0.4 for those from 90 to 150, and none under 90 was compared. For a line near 90 cm⁻¹ that pressure softens fast, they were −5.9 and −4.4.", "In our tests on 20 non-magnetic metals in r²SCAN, 1.5 times the k-points along each axis changed the highest line's Grüneisen parameter by 3% or less in 18, and by 10 and 14% in the other two.", "The k-points can move a metal's low modes far: in our tests a denser mesh raised one by half in one metal, and made a large imaginary one real in another."], "caution": "Some of these results are doubtful; see the notes after them.", "structure": {"cell": {"a": 10.195}, "sites": [["La", "12e", 0.2896, 0, 0], ["Ni", "12d", 0.25, 0.5, 0], ["P", "2a", 0, 0, 0], ["P", "8c", 0.2151, 0.2151, 0.2151], ["P", "24g", 0.1992, 0.1992, 0.4327]], "relaxed_in": "r²SCAN", "starting_structure": "a calculated one from the Materials Project"}, "values": {"highest_mode_slope_cm-1_per_GPa": 4.2, "highest_mode_gruneisen_parameter": 1.05, "least_gruneisen_parameter_of_modes_from_50_cm-1": 0.4, "modes": [{"frequency_cm-1": 91, "symmetry": "T1", "allowed_in": "neither Raman nor infrared", "gruneisen_parameter": 2.6, "slope_cm-1_per_GPa": 2.2, "kinetic_energy_and_motion": "La 97%"}, {"frequency_cm-1": 93, "symmetry": "T2", "allowed_in": "Raman and infrared", "gruneisen_parameter": 0.9, "slope_cm-1_per_GPa": 0.8, "kinetic_energy_and_motion": "La 78%"}, {"frequency_cm-1": 103, "symmetry": "T1", "allowed_in": "neither Raman nor infrared", "gruneisen_parameter": 2.4, "slope_cm-1_per_GPa": 2.3, "kinetic_energy_and_motion": "La 96%"}, {"frequency_cm-1": 104, "symmetry": "T2", "allowed_in": "Raman and infrared", "gruneisen_parameter": 1.7, "slope_cm-1_per_GPa": 1.7, "kinetic_energy_and_motion": "La 86%"}, {"frequency_cm-1": 104, "symmetry": "E", "allowed_in": "Raman", "gruneisen_parameter": 1.1, "slope_cm-1_per_GPa": 1.1, "kinetic_energy_and_motion": "La 89%"}, {"frequency_cm-1": 113, "symmetry": "A2", "allowed_in": "neither Raman nor infrared", "gruneisen_parameter": 0.5, "slope_cm-1_per_GPa": 0.5, "kinetic_energy_and_motion": "Ni 93%"}, {"frequency_cm-1": 116, "symmetry": "T2", "allowed_in": "Raman and infrared", "gruneisen_parameter": 2.5, "slope_cm-1_per_GPa": 2.7, "kinetic_energy_and_motion": "La 58%, P 23%, Ni 18%"}, {"frequency_cm-1": 139, "symmetry": "T2", "allowed_in": "Raman and infrared", "gruneisen_parameter": 0.4, "slope_cm-1_per_GPa": 0.5, "kinetic_energy_and_motion": "Ni 84%"}, {"frequency_cm-1": 140, "symmetry": "T1", "allowed_in": "neither Raman nor infrared", "gruneisen_parameter": 0.9, "slope_cm-1_per_GPa": 1.2, "kinetic_energy_and_motion": "P 50%, Ni 46%"}, {"frequency_cm-1": 146, "symmetry": "A1", "allowed_in": "Raman", "gruneisen_parameter": 1.2, "slope_cm-1_per_GPa": 1.7, "kinetic_energy_and_motion": "La 100%"}, {"frequency_cm-1": 149, "symmetry": "E", "allowed_in": "Raman", "gruneisen_parameter": 0.8, "slope_cm-1_per_GPa": 1.1, "kinetic_energy_and_motion": "Ni 82%"}, {"frequency_cm-1": 165, "symmetry": "T1", "allowed_in": "neither Raman nor infrared", "gruneisen_parameter": 1.1, "slope_cm-1_per_GPa": 1.7, "kinetic_energy_and_motion": "Ni 64%, P 35%"}, {"frequency_cm-1": 172, "symmetry": "T2", "allowed_in": "Raman and infrared", "gruneisen_parameter": 1.59, "slope_cm-1_per_GPa": 2.6, "kinetic_energy_and_motion": "Ni 44%, P 43%"}, {"frequency_cm-1": 173, "symmetry": "A1", "allowed_in": "Raman", "gruneisen_parameter": 1.17, "slope_cm-1_per_GPa": 1.9, "kinetic_energy_and_motion": "P 100%"}, {"frequency_cm-1": 196, "symmetry": "T2", "allowed_in": "Raman and infrared", "gruneisen_parameter": 0.88, "slope_cm-1_per_GPa": 1.6, "kinetic_energy_and_motion": "P 93%"}, {"frequency_cm-1": 207, "symmetry": "E", "allowed_in": "Raman", "gruneisen_parameter": 0.8, "slope_cm-1_per_GPa": 1.6, "kinetic_energy_and_motion": "P 97%"}, {"frequency_cm-1": 234, "symmetry": "T1", "allowed_in": "neither Raman nor infrared", "gruneisen_parameter": 0.99, "slope_cm-1_per_GPa": 2.2, "kinetic_energy_and_motion": "P 92%"}, {"frequency_cm-1": 239, "symmetry": "T2", "allowed_in": "Raman and infrared", "gruneisen_parameter": 0.77, "slope_cm-1_per_GPa": 1.7, "kinetic_energy_and_motion": "P 84%, Ni 15%"}, {"frequency_cm-1": 261, "symmetry": "T2", "allowed_in": "Raman and infrared", "gruneisen_parameter": 1.27, "slope_cm-1_per_GPa": 3.1, "kinetic_energy_and_motion": "P 94%"}, {"frequency_cm-1": 270, "symmetry": "E", "allowed_in": "Raman", "gruneisen_parameter": 1.65, "slope_cm-1_per_GPa": 4.2, "kinetic_energy_and_motion": "P 95%"}, {"frequency_cm-1": 286, "symmetry": "T1", "allowed_in": "neither Raman nor infrared", "gruneisen_parameter": 1.53, "slope_cm-1_per_GPa": 4.1, "kinetic_energy_and_motion": "P 80%, Ni 19%"}, {"frequency_cm-1": 298, "symmetry": "A1", "allowed_in": "Raman", "gruneisen_parameter": 1.25, "slope_cm-1_per_GPa": 3.5, "kinetic_energy_and_motion": "P 100%"}, {"frequency_cm-1": 302, "symmetry": "T2", "allowed_in": "Raman and infrared", "gruneisen_parameter": 1.43, "slope_cm-1_per_GPa": 4.1, "kinetic_energy_and_motion": "P 75%, Ni 25%; stretches Ni–P"}, {"frequency_cm-1": 329, "symmetry": "T2", "allowed_in": "Raman and infrared", "gruneisen_parameter": 1.53, "slope_cm-1_per_GPa": 4.7, "kinetic_energy_and_motion": "P 56%, Ni 44%; stretches Ni–P"}, {"frequency_cm-1": 342, "symmetry": "A2", "allowed_in": "neither Raman nor infrared", "gruneisen_parameter": 1.44, "slope_cm-1_per_GPa": 4.6, "kinetic_energy_and_motion": "P 93%; stretches Ni–P"}, {"frequency_cm-1": 373, "symmetry": "T1", "allowed_in": "neither Raman nor infrared", "gruneisen_parameter": 1.63, "slope_cm-1_per_GPa": 5.7, "kinetic_energy_and_motion": "P 69%, Ni 30%; stretches Ni–P"}, {"frequency_cm-1": 375, "symmetry": "T2", "allowed_in": "Raman and infrared", "gruneisen_parameter": 1.52, "slope_cm-1_per_GPa": 5.4, "kinetic_energy_and_motion": "P 75%, Ni 25%; stretches Ni–P"}, {"frequency_cm-1": 384, "symmetry": "E", "allowed_in": "Raman", "gruneisen_parameter": 1.21, "slope_cm-1_per_GPa": 4.4, "kinetic_energy_and_motion": "P 99%; stretches Ni–P"}, {"frequency_cm-1": 387, "symmetry": "T1", "allowed_in": "neither Raman nor infrared", "gruneisen_parameter": 1.56, "slope_cm-1_per_GPa": 5.7, "kinetic_energy_and_motion": "P 69%, Ni 31%; stretches Ni–P"}, {"frequency_cm-1": 404, "symmetry": "A1", "allowed_in": "Raman", "gruneisen_parameter": 1.09, "slope_cm-1_per_GPa": 4.1, "kinetic_energy_and_motion": "P 100%; stretches P–P"}, {"frequency_cm-1": 414, "symmetry": "T1", "allowed_in": "neither Raman nor infrared", "gruneisen_parameter": 1.05, "slope_cm-1_per_GPa": 4.1, "kinetic_energy_and_motion": "P 100%; stretches P–P"}, {"frequency_cm-1": 419, "symmetry": "T2", "allowed_in": "Raman and infrared", "gruneisen_parameter": 1.14, "slope_cm-1_per_GPa": 4.5, "kinetic_energy_and_motion": "P 95%; stretches P–P"}, {"frequency_cm-1": 424, "symmetry": "T2", "allowed_in": "Raman and infrared", "gruneisen_parameter": 1.1, "slope_cm-1_per_GPa": 4.4, "kinetic_energy_and_motion": "P 98%; stretches P–P"}, {"frequency_cm-1": 425, "symmetry": "E", "allowed_in": "Raman", "gruneisen_parameter": 1.05, "slope_cm-1_per_GPa": 4.2, "kinetic_energy_and_motion": "P 100%; stretches P–P"}], "bulk_modulus_GPa": 106}, "ground_state": {"method": "r²SCAN", "program": "dft", "energy_above_hull_meV_per_atom": 0, "magnetic_order": "none"}, "notes_on_the_results": {"notes": ["If it's really a metal, free electrons largely hide the infrared lines.", "A separate calculation of its harmonic spectrum, by frozen waves, found no imaginary mode at its own wavevectors."]}, "run_times": {"this_property": ["r²SCAN relaxation in a fixed cell, 3 runs (29 atoms, 6×6×6 k-mesh): from 32 s to 46 s (both of those: 4 steps) on 16 vCPUs, summing to 2.0 min.", "r²SCAN DFPT Γ-point phonons with their ground state, 3 runs (29 atoms, 6×6×6 k-mesh): 2.5 to 2.8 h each on 16 vCPUs (Intel Xeon), summing to 7.9 h.", "Together these used 127 vCPU-hours."]}}